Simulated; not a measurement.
{"formula": "Ba2RuF8", "space_group": "C2/m", "property": "dielectric response", "method": {"name": "r²SCAN finite displacements for the vibrations and the Born charges, by forces and Berry phases, and HSE06 perturbation theory for the electronic permittivity, at 0 K, in its magnetic order", "program": "dft", "known_error": "In our tests of this method on magnetic insulators in which HSE06 gave a value, most of them with a U, the electronic permittivity was typically 5% from the measured one (12 crystals, whose mean errors reached 10%), and the static one typically 7% (15, many measured at room temperature, whose mean errors reached 21%), but no tested crystal had a moment on a 4d or 5d metal."}, "notes": ["Perturbation theory here doesn't take r²SCAN with spin, so the electronic permittivity is HSE06's, on the same structure.", "The indices and the reflectance, at normal incidence, hold well below the gap and above the vibrations, and the polarisability is by Clausius and Mossotti's relation. A single permittivity is a mean over directions, and the single index and the reflectance follow from the mean electronic permittivity. The principal indices are listed lowest first, and the birefringence is their spread.", "Tensors have x along a and y in the plane of a and b, and a Born tensor is that of the atom at its site's listed position, with a row for each direction of the field. An element's sites are numbered in the structure's order.", "The listed frequencies are harmonic, at Γ and transverse, with each degenerate set given once. Stability away from Γ wasn't calculated.", "The remaining notes are on the crystal's structure and ground state.", "r²SCAN can choose the wrong magnetic order, or give one to a crystal that really has none."], "caution": "Some of these results are doubtful; see the notes after them.", "structure": {"cell": {"a": 10.683, "b": 7.989, "c": 4.94, "beta": 110.08}, "sites": [["Ba", "4i", 0.3356, 0, 0.6385], ["Ru", "2a", 0, 0, 0], ["F", "4i", 0.1071, 0, 0.7702], ["F", "4i", 0.4097, 0, 0.1922], ["F", "8j", 0.1191, 0.1691, 0.2455]], "relaxed_in": "r²SCAN", "starting_structure": "a calculated one from the Alexandria database"}, "values": {"static_permittivity": 6.31, "electronic_permittivity": 2.28, "ionic_permittivity": 4.03, "refractive_index": 1.51, "principal_refractive_indices": [1.475, 1.522, 1.53], "birefringence": 0.055, "reflectance_below_the_gap": 0.041, "electronic_polarisability_Å3_per_formula_unit": 14.1, "static_permittivity_tensor": [[6.16, 0, -0.1], [0, 6.07, 0], [-0.1, 0, 6.71]], "electronic_permittivity_tensor": [[2.34, 0, 0.01], [0, 2.18, 0], [0.01, 0, 2.32]], "born_charges_e": [{"site": "Ba", "mean": 2.73, "tensor": [[2.92, 0, 0.11], [0, 2.39, 0], [0, 0, 2.88]]}, {"site": "Ru", "mean": 3.76, "tensor": [[4.09, 0, -0.3], [0, 3.25, 0], [-0.1, 0, 3.96]]}, {"site": "F1", "mean": -1.06, "tensor": [[-1.8, 0, 0.76], [0, -0.41, 0], [0.8, 0, -0.99]]}, {"site": "F2", "mean": -1.29, "tensor": [[-1.47, 0, 0.13], [0, -0.74, 0], [0.19, 0, -1.66]]}, {"site": "F3", "mean": -1.13, "tensor": [[-0.85, -0.38, -0.42], [-0.4, -1.43, -0.55], [-0.47, -0.54, -1.1]]}], "infrared_active_frequencies_cm-1": [74, 104, 120, 123, 195, 220, 222, 243, 248, 257, 270, 317, 508, 512, 623], "permittivity_that_each_adds": [0.66, 0.13, 0.67, 0.97, 0.0, 0.02, 0.01, 0.6, 0.29, 0.14, 0.0, 0.02, 0.2, 0.19, 0.15], "other_optical_frequencies_cm-1": [64, 80, 83, 102, 109, 136, 160, 204, 227, 229, 251, 278, 501, 516, 628], "highest_polar_longitudinal_frequency_cm-1": 687}, "ground_state": {"method": "r²SCAN", "program": "dft", "energy_above_hull_meV_per_atom": 36, "magnetic_order": "antiferromagnetic", "kind_of_order_is_decided_in_this_method": false}, "notes_on_the_results": {"notes": ["Of the 4.03 that the ions add to the mean permittivity, 0.97 comes from the vibration at 123 cm⁻¹ (kinetic energy 73% F and 26% Ba), 0.67 from that at 120 cm⁻¹ (38% Ba, 36% F and 26% Ru) and 0.66 from that at 74 cm⁻¹ (40% F, 36% Ba and 24% Ru). The polar vibrations' mean frequency, weighted by what each adds and taken over inverse squares, is 124 cm⁻¹.", "The lowest optical vibration's kinetic energy is 96% F, and the highest one's 100% F.", "Where the gap without exact exchange is narrow or closed, as it is here, HSE06's electronic permittivity can be far off.", "The structure's symmetry forbids piezoelectricity.", "For comparison, the crystal was relaxed again and calculated wholly in PBEsol, with a U of 3.5 eV on Ru. Its volume there is 1.7% smaller. Its gap on the k-mesh is then 2.05 eV. That gives a mean electronic permittivity of 2.49 and a static one of 6.86, with the lowest vibration at 67 cm⁻¹. That relaxation, and any run in PBEsol with phonons or Berry phases, count in this record's times, but not in its values.", "The remaining notes are on the crystal's structure and ground state.", "The magnetic order is undecided, since the lowest states are too close to rank with confidence.", "The gap depends on the order: in r²SCAN and on the same k-points, another state, with a net moment of 2.0 μB per formula unit, has a gap that is 0.07 eV narrower.", "Without a U, the gap in r²SCAN of a compound with moments on an open d shell can be several times too narrow.", "The ground state leaves out spin–orbit coupling, which is strong on Ru, and can change or remove the moments, and with them the order and any gap."]}, "run_times": {"this_property": ["r²SCAN finite-difference Γ-point phonons with their ground state (22 atoms, 60 k-points, spin-polarised): 14 min on 16 vCPUs (AMD EPYC).", "r²SCAN single point with Berry-phase polarisation, 21 runs (22 atoms, 6×6×6 k-mesh, spin-polarised): 38 s to 2.8 min each on 16 vCPUs (AMD EPYC), summing to 31 min.", "HSE06 single point (22 atoms, 18 k-points, spin-polarised): 51 s on 16 vCPUs (AMD EPYC).", "HSE06 DFPT permittivity and Born charges with their ground state (22 atoms, 18 k-points, further k-points of its own for the field's response, spin-polarised): 4.2 min on 32 vCPUs (AMD EPYC).", "PBEsol+U single point, 4 runs (22 atoms, spin-polarised): from 13 s (16 k-points, light settings) to 24 s (36 k-points) on 4 vCPUs (AMD EPYC), summing to 71 s.", "PBEsol+U single point (22 atoms, 120 k-points, spin-polarised): 17 s on 16 vCPUs (AMD EPYC).", "PBEsol+U search for the lowest filling of the orbitals, 2 runs (22 atoms, 9 k-points, spin-polarised, light settings): 9 to 47 s each on 4 vCPUs (AMD EPYC).", "PBEsol+U relaxation (22 atoms, 36 k-points, spin-polarised, 6 steps): 15 s on 16 vCPUs (AMD EPYC).", "PBEsol+U single point with band energies, 2 runs (22 atoms, 120 k-points, spin-polarised): 19 s (bands at 31 k-points) and 28 s (bands at 49 k-points) on 16 vCPUs (AMD EPYC).", "PBEsol+U DFPT Γ-point phonons, permittivity and Born charges with their ground state (22 atoms, 45 k-points, further k-points of its own for the field's response, spin-polarised): 1.9 min on 16 vCPUs (AMD EPYC).", "Together these used 15 vCPU-hours."]}}